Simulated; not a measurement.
{"formula": "V4Ga2N", "space_group": "I4_1/amd", "property": "electric field gradients and quadrupole couplings", "method": {"name": "r²SCAN", "program": "dft", "known_error": "In our tests on 74 crystals, none a known magnet or with a U, 83 quadrupole couplings lay typically 10% from the measured ones, but small ones can be far off, and in four salts with nearly degenerate d orbitals Fe's Mössbauer splittings were mostly 1.6 to 3 times too large."}, "notes": ["The gradients are for atoms at rest. Vzz is the tensor's principal value of largest size. A coupling is the size of eQVzz/h, for the isotope's tabulated quadrupole moment Q (Stone, IAEA, INDC(NDS)-0833, 2021). A site's number counts its element's sites in the structure's order.", "The remaining notes are on the crystal's structure and ground state.", "r²SCAN can give a metal moments that are too large, or that the real one lacks, and can choose the wrong order."], "caution": "Some of these results are doubtful; see the notes after them.", "structure": {"origin_choice": 2, "cell": {"a": 3.973, "c": 22.516}, "sites": [["V", "8e", 0, 0.25, 0.1207], ["V", "8e", 0, 0.25, 0.7869], ["Ga", "8e", 0, 0.25, 0.2931], ["N", "4a", 0, 0.75, 0.125]], "relaxed_in": "r²SCAN", "starting_structure": "a calculated one, made by putting other elements into a structure from the Materials Project or the Crystallography Open Database and relaxing it with the learned potential PET-OMat"}, "values": {"sites": {"V1": {"Vzz_1e21_V_per_m2": -7.64, "asymmetry": 0.09, "isotope": "51V", "quadrupole_coupling_size_MHz": 9.61, "highest_NQR_line_MHz": 2.06}, "V2": {"Vzz_1e21_V_per_m2": 5.92, "asymmetry": 0.63, "isotope": "51V", "quadrupole_coupling_size_MHz": 7.44, "highest_NQR_line_MHz": 1.53}, "Ga": {"Vzz_1e21_V_per_m2": -6.15, "asymmetry": 0.16, "Vzz_axis": "at right angles to c", "isotope": "69Ga", "quadrupole_coupling_size_MHz": 25.4, "highest_NQR_line_MHz": 12.8}, "N": {"Vzz_1e21_V_per_m2": -0.42, "asymmetry": 0.5, "isotope": "14N", "quadrupole_coupling_size_MHz": 0.208, "highest_NQR_line_MHz": 0.182}}}, "ground_state": {"method": "r²SCAN", "program": "dft", "energy_above_hull_meV_per_atom": 66, "magnetic_order": "ferrimagnetic"}, "notes_on_the_results": {"notes": ["By Löwdin's projections, Ga's p orbital along the axis of Vzz holds 0.99 electrons, and the two across it 0.84 each on average. These counts move charge from anions to cations, so they compare only between sites with like neighbours, and to about 0.03 electron. In our tests an imbalance of under 0.2 electron followed the gradient poorly.", "At V1, V2 and N, a coarser mesh of k-points may change the gradient by up to a quarter, or by 0.04 × 10²¹ V/m² where it is small.", "The gradients are those of the magnetic state, whose order, uneven filling of the orbitals or slight distortion can give a site a gradient or an asymmetry that the structure's symmetry forbids. Where it makes a site's atoms differ, the largest is given. Vzz runs from −6.15 to −5.62 at Ga and from +4.08 to +5.92 at V2. An NQR line leaves out the hyperfine field of that order, which would split it.", "The remaining notes are on the crystal's structure and ground state.", "In its magnetic order, a distortion shifts atoms by up to 0.05 Å, which is averaged out in the structure that is given."]}, "run_times": {"this_property": ["r²SCAN single point with electric field gradients, 2 runs (14 atoms, spin-polarised): 76 s (675 k-points) and 2.2 min (1,024 k-points) on 16 vCPUs (AMD EPYC).", "r²SCAN single point (14 atoms, 675 k-points, spin-polarised): 92 s on 16 vCPUs (AMD EPYC).", "Together these used 79 vCPU-minutes."]}}